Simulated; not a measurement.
{"formula": "La2PdSn2", "space_group": "C2/m", "property": "electric field gradients and quadrupole couplings", "method": {"name": "r²SCAN", "program": "our DFT code", "known_error": "In our tests on 74 crystals, 83 quadrupole couplings of various elements lay typically 10% from the measured ones, and within 25% four times in five, though small ones can be far off."}, "notes": ["The gradients are for atoms at rest. Vzz is the tensor's principal value of largest size. A coupling is the size of eQVzz/h, for the isotope's tabulated quadrupole moment Q (Stone, IAEA, INDC(NDS)-0833, 2021). A site's number counts its element's sites in the structure's order.", "Spin–orbit coupling is left out, which can move the gradients at and beside Sn. In our tests it moved some heavy elements' by next to nothing, and Bi's in Bi₂Se₃ by over half.", "The gradient at Pd is what is left of large parts that cancel. In our repeats of gradients over 0.3 × 10²¹ V/m² that passed our other checks, our DFT code's and VASP's sizes differed by over a quarter at 3 of 36 sites of Pd and 12 of 55 of Pt."], "caution": "Some of these results are doubtful; see the notes after them.", "structure": {"cell": {"a": 11.697, "b": 4.606, "c": 12.103, "beta": 118.73}, "sites": [["La", "4i", 0.0552, 0, 0.354], ["La", "4i", 0.1922, 0, 0.1099], ["Pd", "4i", 0.2659, 0, 0.6887], ["Sn", "4i", 0.3661, 0, 0.4104], ["Sn", "4i", 0.4809, 0, 0.1161]], "relaxed_in": "r²SCAN", "starting_structure": "a calculated one from the Open Quantum Materials Database"}, "values": {"sites": {"La1": {"Vzz_1e21_V_per_m2": 4.72, "asymmetry": 0.48, "Vzz_axis": "towards a neighbouring Pd", "isotope": "139La", "quadrupole_coupling_size_MHz": 23.5, "highest_NQR_line_MHz": 4.92}, "La2": {"Vzz_1e21_V_per_m2": -6.2, "asymmetry": 0.23, "Vzz_axis": "towards a neighbouring Sn", "isotope": "139La", "quadrupole_coupling_size_MHz": 30.9, "highest_NQR_line_MHz": 6.58}, "Pd": {"Vzz_1e21_V_per_m2": 13.9, "asymmetry": 0.08, "isotope": "105Pd", "quadrupole_coupling_size_MHz": 222, "highest_NQR_line_MHz": 66.5}, "Sn1": {"Vzz_1e21_V_per_m2": 10.9, "asymmetry": 0.01}, "Sn2": {"Vzz_1e21_V_per_m2": 18.4, "asymmetry": 0.08}}}, "ground_state": {"method": "r²SCAN", "program": "our DFT code", "energy_above_hull_meV_per_atom": 20, "magnetic_order": "none"}, "notes_on_the_results": {"notes": ["At Pd, Sn1 and Sn2, a coarser mesh of k-points may change the gradient by up to a quarter, or by 0.04 × 10²¹ V/m² where it is small."]}, "run_times": {"this_property": ["Our DFT code, r²SCAN single point with electric field gradients, 2 runs (10 atoms): 15 s (800 k-points) and 65 s (1,512 k-points) on 16 vCPUs."]}}